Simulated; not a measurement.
{"formula": "La5Rh2In", "space_group": "I4/mcm", "property": "relaxed structure and formation energy", "method": {"name": "r²SCAN", "program": "dft", "known_error": "On alloys and other crystals with few anions or none in our tests, it missed measured formation enthalpies by 0.05 eV per atom and volumes by 1.5% on average. Its competing phases and elements may have used any of our builds. Put on one zero, their energies agreed within 0.13 meV per atom in nine of ten, but about one magnetic run in fifty ended in another state."}, "notes": ["The hull is built from a list of measured and predicted phases of these elements, in the same method. Most of those were relaxed by a learned potential and then loosely by DFT, which in a few left the potential's cell as it was.", "In our tests the cohesive energies of 22 transition metals missed by 0.4 eV per atom on average, and a compound carries its elements' errors in proportion.", "The states at the Fermi level are averaged over about 0.1 eV.", "A label such as La1 counts that element's sites, in the structure's order.", "The formation energy is relative to double hcp La, fcc Rh and tetragonal In.", "Our list of phases has no other structure of this formula, so none was compared."], "caution": "Some of these results are doubtful; see the notes after them.", "values": {"formation_energy_eV_per_atom": -0.623, "energy_above_hull_meV_per_atom": 14, "cohesive_energy_eV_per_atom": 4.74, "band_gap_eV": 0.0, "states_at_fermi_level_per_eV_per_atom": 0.85, "unenhanced_sommerfeld_coefficient_mJ_per_K2_per_mol_of_atoms": 2.0, "density_g_per_cm3": 7.17, "volume_Å3_per_atom": 29.39, "magnetic_order": "ferromagnetic", "kind_of_order_is_decided_in_this_method": true, "net_moment_μB_per_formula_unit": 1.3, "dimensions_of_bonding": 3, "is_polar": false, "nearest_neighbours_Å": {"La–Rh": 2.97, "La–In": 3.47}, "neighbours": {"La1": "4 Rh at 3.14 Å, 2 In at 3.57 Å and 8 La at 3.59 Å", "La2": "3 Rh (1 at 2.97 and 2 at 3.10 Å), 2 In at 3.47 Å and 5 La at 3.59 to 3.92 Å", "Rh": "8 La (2 at 2.97, 4 at 3.10 and 2 at 3.14 Å) and 1 Rh at 3.21 Å", "In": "10 La (8 at 3.47 and 2 at 3.57 Å)"}, "lowest_mixture_of_other_formulas": [{"formula": "La12Rh7In", "space_group": "I4/mcm", "share_of_atoms": 0.625, "formation_energy_eV_per_atom": -0.692, "structure_is_by_analogy": true}, {"formula": "La8RhIn3", "space_group": "P6_3mc", "share_of_atoms": 0.375, "formation_energy_eV_per_atom": -0.547, "structure_is_by_analogy": true}], "energy_above_that_mixture_meV_per_atom": 14}, "structure": {"cell": {"a": 8.118, "c": 14.273}, "sites": [["La", "4c", 0, 0, 0], ["La", "16l", 0.1613, 0.6613, 0.1328], ["Rh", "8h", 0.3602, 0.8602, 0], ["In", "4a", 0, 0, 0.25]], "relaxed_in": "r²SCAN", "before_relaxation": {"source": "a calculated one from the Alexandria database", "space_group": "I4/mcm", "cell": {"a": 8.121, "c": 14.231}, "sites": [["La", "4c", 0, 0, 0], ["La", "16l", 0.1617, 0.6617, 0.1338], ["Rh", "8h", 0.3612, 0.8612, 0], ["In", "4a", 0, 0, 0.25]]}}, "notes_on_the_results": {"notes": ["DFT reaches this structure both by itself and after a learned potential has taken the relaxation's first steps. No distortion of lower symmetry was looked for, except any that an order of spins or orbitals brings, so the crystal may be unstable against one.", "DFT often gives a metal weak moments that the real one lacks, so this one's may not be real."]}, "run_times": {"relaxation_and_ground_state": ["The learned potential PET-MAD, first guess at the structure, which DFT may not use (16 atoms): 14 s on 4 vCPUs (Intel Xeon).", "r²SCAN single point, 8 runs (16 atoms): from 19 s (75 k-points, light settings) to 50 s (75 k-points, spin-polarised, light settings) on 4 vCPUs (AMD EPYC), summing to 4.5 min.", "r²SCAN single point, 4 runs (16 atoms, spin-polarised): from 32 s (200 k-points) to 54 s (75 k-points, light settings) on 16 vCPUs (AMD EPYC), summing to 3.1 min.", "r²SCAN relaxation, 2 runs (16 atoms, spin-polarised): 12 s (32 k-points, 3 steps) and 43 s (5×5×5 k-mesh, 5 steps) on 16 vCPUs (AMD EPYC).", "r²SCAN single point with band energies (16 atoms, 200 k-points, bands at 61 k-points, spin-polarised): 66 s on 16 vCPUs (AMD EPYC).", "Together these used 1.7 vCPU-hours."]}}